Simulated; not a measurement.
{"formula": "V5Sb(PO4)6", "space_group": "P1", "property": "electric field gradients and quadrupole couplings", "method": {"name": "r²SCAN+U (U = 1 eV on V)", "program": "dft", "known_error": "In our tests on 74 crystals, none a known magnet or with a U, 83 quadrupole couplings lay typically 10% from the measured ones, but small ones can be far off, and in four salts with nearly degenerate d orbitals Fe's Mössbauer splittings were mostly 1.6 to 3 times too large."}, "notes": ["The gradients are for atoms at rest. Vzz is the tensor's principal value of largest size. A coupling is the size of eQVzz/h, for the isotope's tabulated quadrupole moment Q (Stone, IAEA, INDC(NDS)-0833, 2021). A site's number counts its element's sites in the structure's order.", "Spin–orbit coupling is left out, which can move the gradients at and beside Sb. In our tests it moved some heavy elements' by next to nothing, and Bi's in Bi₂Se₃ by over half.", "The gradients are those of the magnetic state, whose order, uneven filling of the orbitals or slight distortion can give a site a gradient or an asymmetry that the structure's symmetry forbids. Where it makes a site's atoms differ, the largest is given. An NQR line leaves out the hyperfine field of that order, which would split it.", "The remaining notes are on the crystal's structure and ground state.", "In our tests on oxides, the gap in r²SCAN with a U missed measured ones by 0.5 eV on average, and was about as often too wide as too narrow.", "r²SCAN+U can choose the wrong magnetic order, or give one to a crystal that really has none.", "With a U, an order of the d orbitals can distort a crystal far more than it really does."], "caution": "Some of these results are doubtful; see the notes after them.", "structure": {"cell": {"a": 8.236, "b": 8.332, "c": 8.354, "alpha": 62.74, "beta": 63.36, "gamma": 63.35}, "sites": [["V", "1a", 0, 0, 0], ["V", "1a", 0.1472, 0.1418, 0.1427], ["V", "1a", 0.3536, 0.3555, 0.3591], ["V", "1a", 0.5052, 0.5048, 0.5008], ["V", "1a", 0.6532, 0.6502, 0.6493], ["Sb", "1a", 0.8454, 0.8423, 0.8432], ["P", "1a", 0.0745, 0.4448, 0.7541], ["P", "1a", 0.2556, 0.9506, 0.5482], ["P", "1a", 0.4434, 0.753, 0.0707], ["P", "1a", 0.5487, 0.2572, 0.9524], ["P", "1a", 0.7553, 0.0719, 0.4423], ["P", "1a", 0.9503, 0.5459, 0.254], ["O", "1a", 0.0689, 0.2448, 0.9032], ["O", "1a", 0.0818, 0.5739, 0.8296], ["O", "1a", 0.0956, 0.9386, 0.7464], ["O", "1a", 0.1064, 0.5014, 0.3303], ["O", "1a", 0.1946, 0.9825, 0.387], ["O", "1a", 0.2397, 0.9006, 0.0669], ["O", "1a", 0.2703, 0.4181, 0.5956], ["O", "1a", 0.3245, 0.1092, 0.509], ["O", "1a", 0.3912, 0.1909, 0.9798], ["O", "1a", 0.4122, 0.7539, 0.5732], ["O", "1a", 0.414, 0.5933, 0.2654], ["O", "1a", 0.5044, 0.3246, 0.1101], ["O", "1a", 0.5243, 0.6876, 0.9021], ["O", "1a", 0.5682, 0.8332, 0.082], ["O", "1a", 0.5756, 0.4124, 0.7538], ["O", "1a", 0.5951, 0.2654, 0.4163], ["O", "1a", 0.6876, 0.9018, 0.5183], ["O", "1a", 0.7509, 0.0976, 0.9414], ["O", "1a", 0.7508, 0.572, 0.4081], ["O", "1a", 0.8349, 0.0759, 0.5714], ["O", "1a", 0.9045, 0.0703, 0.2433], ["O", "1a", 0.9051, 0.5222, 0.6838], ["O", "1a", 0.9434, 0.7465, 0.0952], ["O", "1a", 0.981, 0.3901, 0.1898]], "relaxed_in": "r²SCAN+U (U = 1 eV on V)", "starting_structure": "a calculated one from the Materials Project"}, "values": {"sites": {"V1": {"Vzz_1e21_V_per_m2": -7.5, "asymmetry": 0.46, "isotope": "51V", "quadrupole_coupling_size_MHz": 9.43, "highest_NQR_line_MHz": 1.98}, "V2": {"Vzz_1e21_V_per_m2": 6.88, "asymmetry": 0.86, "isotope": "51V", "quadrupole_coupling_size_MHz": 8.65, "highest_NQR_line_MHz": 1.71}, "V3": {"Vzz_1e21_V_per_m2": -7.39, "asymmetry": 0.38, "isotope": "51V", "quadrupole_coupling_size_MHz": 9.29, "highest_NQR_line_MHz": 1.96}, "V4": {"Vzz_1e21_V_per_m2": -6.81, "asymmetry": 0.38, "isotope": "51V", "quadrupole_coupling_size_MHz": 8.57, "highest_NQR_line_MHz": 1.81}, "V5": {"Vzz_1e21_V_per_m2": -7.06, "asymmetry": 0.81, "isotope": "51V", "quadrupole_coupling_size_MHz": 8.88, "highest_NQR_line_MHz": 1.77}, "Sb": {"Vzz_1e21_V_per_m2": 3.33, "asymmetry": 0.89, "Vzz_axis": "at 44° to its shortest bond (to O)", "isotope": "121Sb", "quadrupole_coupling_size_MHz": 43.7, "highest_NQR_line_MHz": 11.8}, "P1": {"Vzz_1e21_V_per_m2": -2.45, "asymmetry": 0.94}, "P2": {"Vzz_1e21_V_per_m2": 2.28, "asymmetry": 0.2}, "P3": {"Vzz_1e21_V_per_m2": -2.86, "asymmetry": 0.99}, "P4": {"Vzz_1e21_V_per_m2": 2.76, "asymmetry": 0.49}, "P5": {"Vzz_1e21_V_per_m2": -2.18, "asymmetry": 0.99}, "P6": {"Vzz_1e21_V_per_m2": 2.56, "asymmetry": 0.57}, "O1": {"Vzz_1e21_V_per_m2": 9.85, "asymmetry": 0.63, "isotope": "17O", "quadrupole_coupling_size_MHz": 6.1, "highest_NQR_line_MHz": 1.71}, "O2": {"Vzz_1e21_V_per_m2": 8.3, "asymmetry": 0.42, "isotope": "17O", "quadrupole_coupling_size_MHz": 5.14, "highest_NQR_line_MHz": 1.49}, "O3": {"Vzz_1e21_V_per_m2": 10.7, "asymmetry": 0.93, "isotope": "17O", "quadrupole_coupling_size_MHz": 6.64, "highest_NQR_line_MHz": 1.78}, "O4": {"Vzz_1e21_V_per_m2": 9.55, "asymmetry": 0.16, "isotope": "17O", "quadrupole_coupling_size_MHz": 5.91, "highest_NQR_line_MHz": 1.76}, "O5": {"Vzz_1e21_V_per_m2": 10.2, "asymmetry": 0.15, "isotope": "17O", "quadrupole_coupling_size_MHz": 6.34, "highest_NQR_line_MHz": 1.9}, "O6": {"Vzz_1e21_V_per_m2": 9.57, "asymmetry": 0.55, "isotope": "17O", "quadrupole_coupling_size_MHz": 5.92, "highest_NQR_line_MHz": 1.69}, "O7": {"Vzz_1e21_V_per_m2": 8.86, "asymmetry": 0.49, "isotope": "17O", "quadrupole_coupling_size_MHz": 5.48, "highest_NQR_line_MHz": 1.58}, "O8": {"Vzz_1e21_V_per_m2": 9.59, "asymmetry": 0.2, "isotope": "17O", "quadrupole_coupling_size_MHz": 5.94, "highest_NQR_line_MHz": 1.77}, "O9": {"Vzz_1e21_V_per_m2": 10.1, "asymmetry": 0.1, "isotope": "17O", "quadrupole_coupling_size_MHz": 6.24, "highest_NQR_line_MHz": 1.87}, "O10": {"Vzz_1e21_V_per_m2": 9.78, "asymmetry": 0.72, "isotope": "17O", "quadrupole_coupling_size_MHz": 6.05, "highest_NQR_line_MHz": 1.68}, "O11": {"Vzz_1e21_V_per_m2": 9.11, "asymmetry": 0.63, "isotope": "17O", "quadrupole_coupling_size_MHz": 5.64, "highest_NQR_line_MHz": 1.59}, "O12": {"Vzz_1e21_V_per_m2": 9.79, "asymmetry": 0.05, "isotope": "17O", "quadrupole_coupling_size_MHz": 6.06, "highest_NQR_line_MHz": 1.82}, "O13": {"Vzz_1e21_V_per_m2": 10.4, "asymmetry": 0.14, "isotope": "17O", "quadrupole_coupling_size_MHz": 6.43, "highest_NQR_line_MHz": 1.92}, "O14": {"Vzz_1e21_V_per_m2": 8.1, "asymmetry": 0.41, "isotope": "17O", "quadrupole_coupling_size_MHz": 5.01, "highest_NQR_line_MHz": 1.46}, "O15": {"Vzz_1e21_V_per_m2": 9.67, "asymmetry": 0.68, "isotope": "17O", "quadrupole_coupling_size_MHz": 5.99, "highest_NQR_line_MHz": 1.67}, "O16": {"Vzz_1e21_V_per_m2": 9.29, "asymmetry": 0.65, "isotope": "17O", "quadrupole_coupling_size_MHz": 5.75, "highest_NQR_line_MHz": 1.61}, "O17": {"Vzz_1e21_V_per_m2": 10.4, "asymmetry": 0.16, "isotope": "17O", "quadrupole_coupling_size_MHz": 6.42, "highest_NQR_line_MHz": 1.92}, "O18": {"Vzz_1e21_V_per_m2": 10.0, "asymmetry": 0.7, "isotope": "17O", "quadrupole_coupling_size_MHz": 6.21, "highest_NQR_line_MHz": 1.73}, "O19": {"Vzz_1e21_V_per_m2": 9.6, "asymmetry": 0.64, "isotope": "17O", "quadrupole_coupling_size_MHz": 5.95, "highest_NQR_line_MHz": 1.67}, "O20": {"Vzz_1e21_V_per_m2": 8.33, "asymmetry": 0.4, "isotope": "17O", "quadrupole_coupling_size_MHz": 5.16, "highest_NQR_line_MHz": 1.5}, "O21": {"Vzz_1e21_V_per_m2": 9.89, "asymmetry": 0.69, "isotope": "17O", "quadrupole_coupling_size_MHz": 6.12, "highest_NQR_line_MHz": 1.7}, "O22": {"Vzz_1e21_V_per_m2": 10.2, "asymmetry": 0.12, "isotope": "17O", "quadrupole_coupling_size_MHz": 6.3, "highest_NQR_line_MHz": 1.89}, "O23": {"Vzz_1e21_V_per_m2": 10.4, "asymmetry": 0.88, "isotope": "17O", "quadrupole_coupling_size_MHz": 6.47, "highest_NQR_line_MHz": 1.75}, "O24": {"Vzz_1e21_V_per_m2": 10.3, "asymmetry": 0.29, "isotope": "17O", "quadrupole_coupling_size_MHz": 6.36, "highest_NQR_line_MHz": 1.88}}}, "ground_state": {"method": "r²SCAN+U", "program": "dft", "energy_above_hull_meV_per_atom": 92, "magnetic_order": "ferrimagnetic", "kind_of_order_is_decided_in_this_method": false}, "notes_on_the_results": {"notes": ["By Löwdin's projections, Sb's p orbital along the axis of Vzz holds 0.52 electrons, and the two across it 0.52 each on average. These counts move charge from anions to cations, so they compare only between sites with like neighbours, and to about 0.03 electron. In our tests an imbalance of under 0.2 electron followed the gradient poorly.", "Where the asymmetry is near 1, Vzz's sign and axis say little.", "The remaining notes are on the crystal's structure and ground state.", "The crystal's relaxation began in space group R3 with 36 atoms in the primitive cell, and didn't keep that symmetry.", "The magnetic order is undecided, since the lowest states are too close to rank with confidence.", "The electrons with a U may settle in several states, and this is the lowest that a search found in this cell."]}, "run_times": {"this_property": ["r²SCAN+U single point with electric field gradients (36 atoms, 120 k-points, spin-polarised): 4.3 min on 16 vCPUs (Intel Xeon).", "r²SCAN+U single point (36 atoms, 120 k-points, spin-polarised): 4.2 min on 16 vCPUs (AMD EPYC).", "Together these used 2.3 vCPU-hours."]}}